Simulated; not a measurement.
{"series": "the reactions of one O vacancy (at O97, a vacancy of O) in a stack of amorphous SiO₂ on monolayer MoS₂, by the reagent", "what_changes": "the reagent", "about": "These values are gathered from the members' own records, and the series may have further members that aren't given here. A pair of members is compared in the methods that have both. The methods disagree on it if two put it in opposite orders, each by more than any stated margin, and it's otherwise too close to tell if one is within that margin. Signs are counted likewise. A percentage is null where the mean size is within the margin. Agreement between methods doesn't show that they're right.", "quantities": [{"quantity": "the barrier from the start, in eV", "methods_and_checks": [{"for": ["H that leaves"], "about": "Plane-wave PAW DFT, with waves that fade out about a cutoff of 510 eV and end at 561, the one k-point (¼, ¼, ¼) and 0.01 eV of Gaussian smearing. A learned potential proposed each route, and r²SCAN and HSE06 each relaxed its ends and its elastic band, unless a member's note says otherwise. The other hybrids are single points on HSE06's path, and the other functionals on r²SCAN's. Each member has its own lowest route, so the partner atoms can differ, as well as what the series changes. A route has a start and an end. Each is this route's own local minimum, with the reactants or the products side by side, and their lowest form can lie well under it. In this stack r²SCAN has rVV10 and HSE06 has D3(BJ), and the others have no dispersion. Against 10 measured activation energies of H₂'s reaction with dangling bonds and of the H's loss, with zero-point terms, HSE06 was 0.35 eV off on average (16% of their size). That missed our marks, but beat predicting no change between like cases. The others' mean misses were: HISS 0.36 eV (17%), r²SCAN 0.39 eV (18%). At the Si and Ge of a channel, its barriers counted from H₂ in the gas were on average 0.33 eV too low (21%), and its energies to free an H atom 0.48 eV too high (18%). Some of the measured barriers count from H₂ dissolved in the oxide, which could move that first error by 0.1 eV (6%) either way. Those are all in Si, SiGe, SiC or SiO₂, and no other material's, passivant's or step's energy was checked."}, {"for": ["H₂", "H₂O", "an H atom"], "about": "Plane-wave PAW DFT, with waves that fade out about a cutoff of 510 eV and end at 561, the one k-point (¼, ¼, ¼) and 0.01 eV of Gaussian smearing. A learned potential proposed each route, and r²SCAN and HSE06 each relaxed its ends and its elastic band, unless a member's note says otherwise. The other hybrids are single points on HSE06's path, and the other functionals on r²SCAN's. Each member has its own lowest route, so the partner atoms can differ, as well as what the series changes. A route has a start and an end. Each is this route's own local minimum, with the reactants or the products side by side, and their lowest form can lie well under it. A site alone was relaxed once from the clean stack's structure, with no search for lower forms. In this stack r²SCAN has rVV10 and HSE06 has D3(BJ), and the others have no dispersion. Against 10 measured activation energies of H₂'s reaction with dangling bonds and of the H's loss, with zero-point terms, HSE06 was 0.35 eV off on average (16% of their size). That missed our marks, but beat predicting no change between like cases. The others' mean misses were: HISS 0.36 eV (17%), r²SCAN 0.39 eV (18%). At the Si and Ge of a channel, its barriers counted from H₂ in the gas were on average 0.33 eV too low (21%), and its energies to free an H atom 0.48 eV too high (18%). Some of the measured barriers count from H₂ dissolved in the oxide, which could move that first error by 0.1 eV (6%) either way. Those are all in Si, SiGe, SiC or SiO₂, and no other material's, passivant's or step's energy was checked."}], "members": [{"member": "H that leaves", "note": "The step is Si–H–Si → Si–Si + H on a nearby anion, in a cell of charge +1. In HSE06 and r²SCAN an atom over 5 Å away moves by over 0.4 Å between the ends, so the energies may include a change in the stack itself. In r²SCAN another route's end, with the products placed otherwise, lies 0.63 eV under this one's, so the barrier from there is that much higher.", "HSE06": 2.42, "HISS": 2.74, "r²SCAN": 2.36}, {"member": "H₂", "note": "The step is Si–Si + H₂ → Si–H + H–Si. In HSE06 and r²SCAN an atom over 5 Å away moves by over 0.4 Å between the ends, so the energies may include a change in the stack itself.", "HSE06": 2.13, "HISS": 2.24, "r²SCAN": 2.11, "RPBE": 1.87}, {"member": "H₂O", "note": "The step is Si–Si + H₂O → Si–OH + H–Si. In HSE06 and r²SCAN an atom over 5 Å away moves by over 0.4 Å between the ends, so the energies may include a change in the stack itself.", "HSE06": 0.92, "HISS": 1.0, "r²SCAN": 0.9, "RPBE": 0.48}, {"member": "an H atom", "note": "The step is Si–Si + a free H atom → Si• + H–Si, or a bridge of H. In HSE06 and r²SCAN an atom over 5 Å away moves by over 0.4 Å between the ends, so the energies may include a change in the stack itself. In r²SCAN the start lies under 0.03 eV below the top, and so is hardly a minimum.", "HSE06": 0.05, "HISS": 0.05, "LC-ωPBE": 0.06, "r²SCAN": 0.01, "RPBE": 0.0}], "agreement": {"margin": 0.05, "all methods": {"on_each_member's_sign": {"agree": 3, "disagree": 0, "too_close_to_tell": 1}, "on_each_pair's_order": {"agree": 6, "disagree": 0}}, "HISS against HSE06": {"on_each_member's_sign": {"agree": 3, "disagree": 0, "too_close_to_tell": 1}, "on_each_pair's_order": {"agree": 6, "disagree": 0}, "mean_difference": 0.128, "mean_absolute_difference_as_percent_of_the_mean_size": 9.2, "mean_absolute_difference_in_changes_between_members_as_percent_of_their_mean_size": 11.9}, "r²SCAN against HSE06": {"on_each_member's_sign": {"agree": 3, "disagree": 0, "too_close_to_tell": 1}, "on_each_pair's_order": {"agree": 6, "disagree": 0}, "mean_difference": -0.035, "mean_absolute_difference_as_percent_of_the_mean_size": 2.5, "mean_absolute_difference_in_changes_between_members_as_percent_of_their_mean_size": 1.7}, "RPBE against HSE06": {"on_each_member's_sign": {"agree": 2, "disagree": 0, "too_close_to_tell": 1}, "on_each_pair's_order": {"agree": 3, "disagree": 0}, "mean_difference": -0.25, "mean_absolute_difference_as_percent_of_the_mean_size": 24.2, "mean_absolute_difference_in_changes_between_members_as_percent_of_their_mean_size": 18.8}}}, {"quantity": "the reverse barrier, in eV", "methods_and_checks": [{"for": ["H that leaves"], "about": "Plane-wave PAW DFT, with waves that fade out about a cutoff of 510 eV and end at 561, the one k-point (¼, ¼, ¼) and 0.01 eV of Gaussian smearing. A learned potential proposed each route, and r²SCAN and HSE06 each relaxed its ends and its elastic band, unless a member's note says otherwise. The other hybrids are single points on HSE06's path, and the other functionals on r²SCAN's. Each member has its own lowest route, so the partner atoms can differ, as well as what the series changes. A route has a start and an end. Each is this route's own local minimum, with the reactants or the products side by side, and their lowest form can lie well under it. In this stack r²SCAN has rVV10 and HSE06 has D3(BJ), and the others have no dispersion. Against 10 measured activation energies of H₂'s reaction with dangling bonds and of the H's loss, with zero-point terms, HSE06 was 0.35 eV off on average (16% of their size). That missed our marks, but beat predicting no change between like cases. The others' mean misses were: HISS 0.36 eV (17%), r²SCAN 0.39 eV (18%). At the Si and Ge of a channel, its barriers counted from H₂ in the gas were on average 0.33 eV too low (21%), and its energies to free an H atom 0.48 eV too high (18%). Some of the measured barriers count from H₂ dissolved in the oxide, which could move that first error by 0.1 eV (6%) either way. Those are all in Si, SiGe, SiC or SiO₂, and no other material's, passivant's or step's energy was checked."}, {"for": ["H₂", "H₂O", "an H atom"], "about": "Plane-wave PAW DFT, with waves that fade out about a cutoff of 510 eV and end at 561, the one k-point (¼, ¼, ¼) and 0.01 eV of Gaussian smearing. A learned potential proposed each route, and r²SCAN and HSE06 each relaxed its ends and its elastic band, unless a member's note says otherwise. The other hybrids are single points on HSE06's path, and the other functionals on r²SCAN's. Each member has its own lowest route, so the partner atoms can differ, as well as what the series changes. A route has a start and an end. Each is this route's own local minimum, with the reactants or the products side by side, and their lowest form can lie well under it. A site alone was relaxed once from the clean stack's structure, with no search for lower forms. In this stack r²SCAN has rVV10 and HSE06 has D3(BJ), and the others have no dispersion. Against 10 measured activation energies of H₂'s reaction with dangling bonds and of the H's loss, with zero-point terms, HSE06 was 0.35 eV off on average (16% of their size). That missed our marks, but beat predicting no change between like cases. The others' mean misses were: HISS 0.36 eV (17%), r²SCAN 0.39 eV (18%). At the Si and Ge of a channel, its barriers counted from H₂ in the gas were on average 0.33 eV too low (21%), and its energies to free an H atom 0.48 eV too high (18%). Some of the measured barriers count from H₂ dissolved in the oxide, which could move that first error by 0.1 eV (6%) either way. Those are all in Si, SiGe, SiC or SiO₂, and no other material's, passivant's or step's energy was checked."}], "members": [{"member": "H that leaves", "note": "The step is Si–H–Si → Si–Si + H on a nearby anion, in a cell of charge +1. In HSE06 and r²SCAN an atom over 5 Å away moves by over 0.4 Å between the ends, so the energies may include a change in the stack itself. In r²SCAN another route's end, with the products placed otherwise, lies 0.63 eV under this one's, so the barrier from there is that much higher.", "HSE06": 1.68, "HISS": 1.89, "r²SCAN": 1.56}, {"member": "H₂", "note": "The step is Si–Si + H₂ → Si–H + H–Si. In HSE06 and r²SCAN an atom over 5 Å away moves by over 0.4 Å between the ends, so the energies may include a change in the stack itself.", "HSE06": 3.11, "HISS": 3.46, "r²SCAN": 3.03, "RPBE": 3.1}, {"member": "H₂O", "note": "The step is Si–Si + H₂O → Si–OH + H–Si. In HSE06 and r²SCAN an atom over 5 Å away moves by over 0.4 Å between the ends, so the energies may include a change in the stack itself.", "HSE06": 2.96, "HISS": 3.32, "r²SCAN": 2.99, "RPBE": 2.83}, {"member": "an H atom", "note": "The step is Si–Si + a free H atom → Si• + H–Si, or a bridge of H. In HSE06 and r²SCAN an atom over 5 Å away moves by over 0.4 Å between the ends, so the energies may include a change in the stack itself. In r²SCAN the start lies under 0.03 eV below the top, and so is hardly a minimum.", "HSE06": 1.61, "HISS": 1.81, "LC-ωPBE": 1.75, "r²SCAN": 1.63, "RPBE": 2.03}], "agreement": {"margin": 0.05, "all methods": {"on_each_member's_sign": {"agree": 4, "disagree": 0}, "on_each_pair's_order": {"agree": 4, "disagree": 1, "too_close_to_tell": 1}}, "HISS against HSE06": {"on_each_member's_sign": {"agree": 4, "disagree": 0}, "on_each_pair's_order": {"agree": 6, "disagree": 0}, "mean_difference": 0.28, "mean_absolute_difference_as_percent_of_the_mean_size": 12.0, "mean_absolute_difference_in_changes_between_members_as_percent_of_their_mean_size": 10.7}, "r²SCAN against HSE06": {"on_each_member's_sign": {"agree": 4, "disagree": 0}, "on_each_pair's_order": {"agree": 4, "disagree": 1, "too_close_to_tell": 1}, "mean_difference": -0.0375, "mean_absolute_difference_as_percent_of_the_mean_size": 2.7, "mean_absolute_difference_in_changes_between_members_as_percent_of_their_mean_size": 9.5}, "RPBE against HSE06": {"on_each_member's_sign": {"agree": 3, "disagree": 0}, "on_each_pair's_order": {"agree": 3, "disagree": 0}, "mean_difference": 0.0933, "mean_absolute_difference_as_percent_of_the_mean_size": 7.3, "mean_absolute_difference_in_changes_between_members_as_percent_of_their_mean_size": 36.7}}}, {"quantity": "the reaction energy, in eV", "methods_and_checks": [{"for": ["H that leaves"], "about": "Plane-wave PAW DFT, with waves that fade out about a cutoff of 510 eV and end at 561, the one k-point (¼, ¼, ¼) and 0.01 eV of Gaussian smearing. A learned potential proposed each route, and r²SCAN and HSE06 each relaxed its ends and its elastic band, unless a member's note says otherwise. The other hybrids are single points on HSE06's path, and the other functionals on r²SCAN's. Each member has its own lowest route, so the partner atoms can differ, as well as what the series changes. A route has a start and an end. Each is this route's own local minimum, with the reactants or the products side by side, and their lowest form can lie well under it. In this stack r²SCAN has rVV10 and HSE06 has D3(BJ), and the others have no dispersion. Against 10 measured activation energies of H₂'s reaction with dangling bonds and of the H's loss, with zero-point terms, HSE06 was 0.35 eV off on average (16% of their size). That missed our marks, but beat predicting no change between like cases. The others' mean misses were: HISS 0.36 eV (17%), r²SCAN 0.39 eV (18%). At the Si and Ge of a channel, its barriers counted from H₂ in the gas were on average 0.33 eV too low (21%), and its energies to free an H atom 0.48 eV too high (18%). Some of the measured barriers count from H₂ dissolved in the oxide, which could move that first error by 0.1 eV (6%) either way. Those are all in Si, SiGe, SiC or SiO₂, and no other material's, passivant's or step's energy was checked."}, {"for": ["H₂", "H₂O", "an H atom"], "about": "Plane-wave PAW DFT, with waves that fade out about a cutoff of 510 eV and end at 561, the one k-point (¼, ¼, ¼) and 0.01 eV of Gaussian smearing. A learned potential proposed each route, and r²SCAN and HSE06 each relaxed its ends and its elastic band, unless a member's note says otherwise. The other hybrids are single points on HSE06's path, and the other functionals on r²SCAN's. Each member has its own lowest route, so the partner atoms can differ, as well as what the series changes. A route has a start and an end. Each is this route's own local minimum, with the reactants or the products side by side, and their lowest form can lie well under it. A site alone was relaxed once from the clean stack's structure, with no search for lower forms. In this stack r²SCAN has rVV10 and HSE06 has D3(BJ), and the others have no dispersion. Against 10 measured activation energies of H₂'s reaction with dangling bonds and of the H's loss, with zero-point terms, HSE06 was 0.35 eV off on average (16% of their size). That missed our marks, but beat predicting no change between like cases. The others' mean misses were: HISS 0.36 eV (17%), r²SCAN 0.39 eV (18%). At the Si and Ge of a channel, its barriers counted from H₂ in the gas were on average 0.33 eV too low (21%), and its energies to free an H atom 0.48 eV too high (18%). Some of the measured barriers count from H₂ dissolved in the oxide, which could move that first error by 0.1 eV (6%) either way. Those are all in Si, SiGe, SiC or SiO₂, and no other material's, passivant's or step's energy was checked."}], "members": [{"member": "H that leaves", "note": "The step is Si–H–Si → Si–Si + H on a nearby anion, in a cell of charge +1. In HSE06 and r²SCAN an atom over 5 Å away moves by over 0.4 Å between the ends, so the energies may include a change in the stack itself. In r²SCAN another route's end, with the products placed otherwise, lies 0.63 eV under this one's, so the barrier from there is that much higher.", "HSE06": 0.74, "HISS": 0.85, "r²SCAN": 0.8}, {"member": "H₂", "note": "The step is Si–Si + H₂ → Si–H + H–Si. In HSE06 and r²SCAN an atom over 5 Å away moves by over 0.4 Å between the ends, so the energies may include a change in the stack itself.", "HSE06": -0.98, "HISS": -1.22, "r²SCAN": -0.92, "RPBE": -1.22}, {"member": "H₂O", "note": "The step is Si–Si + H₂O → Si–OH + H–Si. In HSE06 and r²SCAN an atom over 5 Å away moves by over 0.4 Å between the ends, so the energies may include a change in the stack itself.", "HSE06": -2.04, "HISS": -2.31, "r²SCAN": -2.09, "RPBE": -2.34}, {"member": "an H atom", "note": "The step is Si–Si + a free H atom → Si• + H–Si, or a bridge of H. In HSE06 and r²SCAN an atom over 5 Å away moves by over 0.4 Å between the ends, so the energies may include a change in the stack itself. In r²SCAN the start lies under 0.03 eV below the top, and so is hardly a minimum.", "HSE06": -1.56, "HISS": -1.75, "LC-ωPBE": -1.69, "r²SCAN": -1.61, "RPBE": -2.03}], "agreement": {"margin": 0.05, "all methods": {"on_each_member's_sign": {"agree": 4, "disagree": 0}, "on_each_pair's_order": {"agree": 6, "disagree": 0}}, "HISS against HSE06": {"on_each_member's_sign": {"agree": 4, "disagree": 0}, "on_each_pair's_order": {"agree": 6, "disagree": 0}, "mean_difference": -0.147, "mean_absolute_difference_as_percent_of_the_mean_size": 15.2, "mean_absolute_difference_in_changes_between_members_as_percent_of_their_mean_size": 13.3}, "r²SCAN against HSE06": {"on_each_member's_sign": {"agree": 4, "disagree": 0}, "on_each_pair's_order": {"agree": 6, "disagree": 0}, "mean_difference": 0.005, "mean_absolute_difference_as_percent_of_the_mean_size": 4.1, "mean_absolute_difference_in_changes_between_members_as_percent_of_their_mean_size": 4.9}, "RPBE against HSE06": {"on_each_member's_sign": {"agree": 3, "disagree": 0}, "on_each_pair's_order": {"agree": 3, "disagree": 0}, "mean_difference": -0.337, "mean_absolute_difference_as_percent_of_the_mean_size": 22.1, "mean_absolute_difference_in_changes_between_members_as_percent_of_their_mean_size": 21.7}}}, {"quantity": "the top's height over the separated reactants, with the site neutral, any molecule in the gas and any carrier at the band edge of monolayer MoS₂, in eV", "methods_and_checks": ["Plane-wave PAW DFT, with waves that fade out about a cutoff of 510 eV and end at 561, the one k-point (¼, ¼, ¼) and 0.01 eV of Gaussian smearing. A learned potential proposed each route, and r²SCAN and HSE06 each relaxed its ends and its elastic band, unless a member's note says otherwise. The other hybrids are single points on HSE06's path, and the other functionals on r²SCAN's. Each member has its own lowest route, so the partner atoms can differ, as well as what the series changes. A route has a start and an end. Each is this route's own local minimum, with the reactants or the products side by side, and their lowest form can lie well under it. A site alone was relaxed once from the clean stack's structure, with no search for lower forms. In this stack r²SCAN has rVV10 and HSE06 has D3(BJ), and the others have no dispersion. Against 10 measured activation energies of H₂'s reaction with dangling bonds and of the H's loss, with zero-point terms, HSE06 was 0.35 eV off on average (16% of their size). That missed our marks, but beat predicting no change between like cases. The others' mean misses were: HISS 0.36 eV (17%), r²SCAN 0.39 eV (18%). At the Si and Ge of a channel, its barriers counted from H₂ in the gas were on average 0.33 eV too low (21%), and its energies to free an H atom 0.48 eV too high (18%). Some of the measured barriers count from H₂ dissolved in the oxide, which could move that first error by 0.1 eV (6%) either way. Those are all in Si, SiGe, SiC or SiO₂, and no other material's, passivant's or step's energy was checked."], "members": [{"member": "H₂", "note": "The step is Si–Si + H₂ → Si–H + H–Si. In HSE06 and r²SCAN an atom over 5 Å away moves by over 0.4 Å between the ends, so the energies may include a change in the stack itself.", "HSE06": 2.25, "HISS": 2.49, "r²SCAN": 2.24, "RPBE": 2.38}, {"member": "H₂O", "note": "The step is Si–Si + H₂O → Si–OH + H–Si. In HSE06 and r²SCAN an atom over 5 Å away moves by over 0.4 Å between the ends, so the energies may include a change in the stack itself.", "HSE06": 0.99, "HISS": 1.3, "r²SCAN": 0.85, "RPBE": 1.3}, {"member": "an H atom", "note": "The step is Si–Si + a free H atom → Si• + H–Si, or a bridge of H. In HSE06 and r²SCAN an atom over 5 Å away moves by over 0.4 Å between the ends, so the energies may include a change in the stack itself. In r²SCAN the start lies under 0.03 eV below the top, and so is hardly a minimum.", "HSE06": 0.09, "HISS": 0.2, "LC-ωPBE": 0.22, "r²SCAN": -0.07, "RPBE": 0.29}], "agreement": {"margin": 0.05, "all methods": {"on_each_member's_sign": {"agree": 2, "disagree": 1}, "on_each_pair's_order": {"agree": 3, "disagree": 0}}, "HISS against HSE06": {"on_each_member's_sign": {"agree": 3, "disagree": 0}, "on_each_pair's_order": {"agree": 3, "disagree": 0}, "mean_difference": 0.22, "mean_absolute_difference_as_percent_of_the_mean_size": 19.8, "mean_absolute_difference_in_changes_between_members_as_percent_of_their_mean_size": 9.3}, "r²SCAN against HSE06": {"on_each_member's_sign": {"agree": 2, "disagree": 1}, "on_each_pair's_order": {"agree": 3, "disagree": 0}, "mean_difference": -0.103, "mean_absolute_difference_as_percent_of_the_mean_size": 9.3, "mean_absolute_difference_in_changes_between_members_as_percent_of_their_mean_size": 6.9}, "RPBE against HSE06": {"on_each_member's_sign": {"agree": 3, "disagree": 0}, "on_each_pair's_order": {"agree": 3, "disagree": 0}, "mean_difference": 0.213, "mean_absolute_difference_as_percent_of_the_mean_size": 19.2, "mean_absolute_difference_in_changes_between_members_as_percent_of_their_mean_size": 8.3}}}]}